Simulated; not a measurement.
{"reaction": "WCl6 + SiH4 → WHCl5 + SiH3Cl", "what": "Exchange of Cl in tungsten hexachloride with SiH4, giving the hydride and SiH3–Cl, in the gas", "about": "Each species is calculated as one uncharged molecule in vacuum, in its lowest form found, whatever its form in a real solid, liquid or vapour. Molecules are chosen to fill series, and some have never been made.", "series": ["Exchange of X in WX6 with SiH4, giving the hydride and SiH3–X, in the gas", "Exchange of Cl in WCl6 with a co-reactant, in the gas"], "method": {"program": "The DFT code, in Gaussian basis sets, with all electrons and scalar relativity (X2C).", "structures": "Shapes, conformers and spins were searched with the learned potential OrbMol-v2. The lowest few of each spin were then relaxed in PBE0-D3(BJ), which also gave the harmonic vibrations. That used x2c-TZVPPall on C and H, and the energies' basis on other atoms.", "energies": "Single points on those structures, each with a search for lower electronic states, in x2c-TZVPPall (quadruple zeta from K on) with added diffuse functions, and with no counterpoise correction. Open shells are unrestricted, and so is a singlet where that lowers it. Each species has the spin that is lowest in ωB97M-V, which is the main method. ωB97M(2) is a double hybrid.", "CCSD(T)": "On restricted Hartree–Fock orbitals, in x2c-TZVPPall, plus MP2's change on going to x2c-QZVPPall with added diffuse functions. Hf to Hg instead have cc-pwCVTZ-PP and cc-pwCVQZ-PP, with core potentials. The valence is correlated, with any shells just under it, and the rest is frozen. It isn't extrapolated to a complete basis.", "thermal_terms": "An ideal gas at 1 bar, of rigid rotors with PBE0-D3(BJ)'s unscaled harmonic vibrations. The entropy of modes under about 100 cm⁻¹ is damped by Grimme's formula. Only one conformer counts, so entropies and free energies of floppy molecules are rough. All the methods share these terms, and the spin–orbit shift.", "charges_and_bond_orders": "Intrinsic charges and spin populations come from the DFT code's own form of intrinsic atomic orbitals, and bond orders are Wiberg–Mayer indices in similar orbitals.", "spin_orbit_coupling": "Its shift is that of self-consistent two-component PBE0, in a triple-zeta basis with spin–orbit core potentials on heavy atoms. A light degenerate radical has its first-order lowering instead, and a free F, Cl or Br atom has its hydride's shift plus that lowering (an atom's from the DFT code's built-in PBE atom)."}, "check_against_measurements": "This reaction counts as unchecked, as the check had too few cases like it. On 30 measured exchange enthalpies (nearly all the mean, per ligand, of replacing all of a centre's halides, methyls or hydrides with HF or water), ωB97M-V is off by a mean of 5 kJ/mol (11%), and passes the marks that were set beforehand.", "check_of_the_search": "Of 139 random reactions that were searched again, with 2.5 times the effort and other random starts, 0 of 263 species and 2 of 32 saddles came out over 4 kJ/mol lower. The largest fall in a barrier was 41 kJ/mol (13%). The reaction enthalpies moved by a mean of 0.1 kJ/mol (0.04%). That leaves out 1 whose repeat hadn't ended.", "products_less_reactants": {"enthalpy_at_298_K_kJ_per_mol": {"ωB97M-V": -19.6, "PBE0-D3(BJ)": -1.6, "r²SCAN-D4": 16.1, "ωB97M(2)": -3.8, "CCSD(T)": -8.1}, "agreement": "The 5 values disagree on its sign. They span 36 kJ/mol, or 182% of ωB97M-V's.", "its_parts_kJ_per_mol": {"ωB97M-V electronic energy": -21.8, "spin–orbit shift": -1.3, "PBE0-D3(BJ) zero-point energy": 6.3, "heating to 298 K": -2.7}, "PBE0-D3(BJ)_entropy_at_298_K_J_per_mol_K": 49, "ωB97M-V_Gibbs_energy_at_1_bar_kJ_per_mol": {"298 K": -34, "500 K": -44, "700 K": -54}, "D3(BJ)_dispersion's_part_of_PBE0's_value_kJ_per_mol": 6.1}, "barrier": {"path": "One step, in the reactant's spin, in which one molecule of silane passes a hydrogen to the centre and takes the ligand, through a four-membered ring. No other mechanism was searched, and one may be faster.", "search": "It's the lowest found in 16 tries with the learned potential OrbMol-v2, refined in ωB97M-V. It was followed downhill to both sides in ωB97M-V too. ", "check_against_measurements": "This kind of step is unchecked, as the check had no such case. A check on 9 measured activation energies (of β-hydride elimination from alkyls of B, Al and Ga, and of the decay of SiH4, Si2H6 and GeH4) missed its marks, as only 5 gave a saddle in PBE0. With ωB97M-V added for such saddles, 9 of the same cases give one, and ωB97M-V is off by a mean of 10 kJ/mol (6.3%), and most on Si2H6, whose saddle lies under its products. Its changes between like molecules are 83% off, and too few are clear for a verdict.", "notes": ["PBE0-D3(BJ) gave no saddle here that could be followed down to both sides, so for this barrier the structures and vibrations of the saddle and the reactants are ωB97M-V's."], "from_the_separate_reactants_to_the_saddle_without_tunnelling": {"enthalpy_at_298_K_kJ_per_mol": {"ωB97M-V": 85.3, "PBE0-D3(BJ)": 91.4, "r²SCAN-D4": 107.4, "ωB97M(2)": 86.4, "CCSD(T)": 89.3}, "agreement": "The 5 values agree on its sign. They span 22 kJ/mol, or 26% of ωB97M-V's.", "its_parts_kJ_per_mol": {"ωB97M-V electronic energy": 81.9, "spin–orbit shift": 0.0, "ωB97M-V zero-point energy": 6.8, "heating to 298 K": -3.4}, "ωB97M-V_entropy_at_298_K_J_per_mol_K": -118, "ωB97M-V_Gibbs_energy_at_1_bar_kJ_per_mol": {"298 K": 120, "500 K": 145, "700 K": 168}, "D3(BJ)_dispersion's_part_of_PBE0's_value_kJ_per_mol": -16.8}, "saddle_in_ωB97M-V_with_PBE0's_charges_and_orders": {"imaginary_wavenumber_cm⁻¹": 100, "breaking": [{"bond": "Si–H", "length_Å": 1.575, "order": 0.5}, {"bond": "W–Cl", "length_Å": 2.504, "order": 0.59}], "forming": [{"bond": "W–H", "length_Å": 1.808, "order": 0.34}, {"bond": "Cl–Si", "length_Å": 2.678, "order": 0.17}], "moving_hydrogen's_intrinsic_charge_e": -0.16, "centre's_intrinsic_charge_e": 1.28, "atoms_Å": "W 0.000 0.000 0.000; Cl -1.597 -1.353 0.861; Cl 0.949 -1.616 -1.348; Cl 1.721 1.462 -0.094; Cl -1.453 1.845 0.456; Cl 1.536 -1.288 1.501; Cl -0.941 0.459 -2.047; Si 0.401 0.447 3.197; H -0.025 0.635 1.692; H -0.086 -0.797 3.785; H -0.499 1.566 3.557; H 1.795 0.835 3.397"}}, "rates": {"method": "Transition-state theory for this one path, with no tunnelling or recrossing, for a free precursor molecule in 100 Pa of the co-reactant. It's capped where the step or its reverse would outrun the collisions of hard spheres 5 Å across. It's the forward rate alone, in the high-pressure limit, so a small molecule at a reactor's pressure can be far slower, and a surface far faster. The rates aren't checked against measurements, and an error of 10 kJ/mol changes one 8-fold at 300 °C. The methods share their entropies, whose error can be tenfold too, and isn't in the spread.", "200 °C": {"log10_of_the_rate_per_s": {"ωB97M-V": -5.6, "PBE0-D3(BJ)": -6.3, "r²SCAN-D4": -8.1, "ωB97M(2)": -5.7, "CCSD(T)": -6.1}, "spread_across_methods_in_powers_of_ten": 2.4, "in_ωB97M-V": {"set_by": "the saddle", "ΔH_kJ_per_mol": 86, "log10_of_the_prefactor_of_exp(−ΔH/RT)_per_s": 3.9}}, "300 °C": {"log10_of_the_rate_per_s": {"ωB97M-V": -3.9, "PBE0-D3(BJ)": -4.5, "r²SCAN-D4": -5.9, "ωB97M(2)": -4.0, "CCSD(T)": -4.3}, "spread_across_methods_in_powers_of_ten": 2.0, "in_ωB97M-V": {"set_by": "the saddle", "ΔH_kJ_per_mol": 87, "log10_of_the_prefactor_of_exp(−ΔH/RT)_per_s": 4.0}}, "400 °C": {"log10_of_the_rate_per_s": {"ωB97M-V": -2.7, "PBE0-D3(BJ)": -3.1, "r²SCAN-D4": -4.4, "ωB97M(2)": -2.8, "CCSD(T)": -3.0}, "spread_across_methods_in_powers_of_ten": 1.7, "in_ωB97M-V": {"set_by": "the saddle", "ΔH_kJ_per_mol": 87, "log10_of_the_prefactor_of_exp(−ΔH/RT)_per_s": 4.1}}}, "species": [{"species": "WCl6", "name": "tungsten hexachloride", "formula": "Cl6W", "spin": "singlet", "starts_relaxed": {"by the learned potential": 16, "by DFT, until clearly higher": 3}, "in_PBE0-D3(BJ)": {"bonds_to_the_centre": [{"ligand": "Cl", "count": 6, "distances_Å": {"W–Cl": 2.282}, "bond_order": 0.94, "relaxed_force_constant_N_per_m": 225, "ligand's_intrinsic_charge_e": -0.22}], "angles_degrees": {"Cl–W–Cl": [90, 180]}, "centre's_charge_e": {"intrinsic": 1.34, "Bader": 2.61}, "dipole_moment_D": 0.01, "highest_filled_level_eV": -9.13, "orbital_gap_eV": 4.0, "zero_point_energy_kJ_per_mol": 21.4, "entropy_at_298_K_J_per_mol_K": 414, "strongest_harmonic_infrared_bands_[cm⁻¹,km/mol]": [[168, 66], [376, 515]], "atoms_Å": "W 0.000 0.000 0.000; Cl -1.556 -1.599 -0.481; Cl 1.523 -1.087 -1.306; Cl 1.555 1.600 0.483; Cl -1.523 1.087 1.306; Cl 0.686 -1.212 1.808; Cl -0.686 1.213 -1.807"}}, {"species": "SiH4", "name": "silane", "formula": "H4Si", "smiles": "[SiH4]", "spin": "singlet"}, {"species": "WHCl5", "name": "pentachlorohydridotungsten", "formula": "HCl5W", "spin": "singlet", "starts_relaxed": {"by the learned potential": 16, "by DFT, until clearly higher": 3}, "in_PBE0-D3(BJ)": {"bonds_to_the_centre": [{"ligand": "H", "count": 1, "distances_Å": {"W–H": 1.655}, "bond_order": 0.76, "relaxed_force_constant_N_per_m": 264, "ligand's_intrinsic_charge_e": -0.04}, {"ligand": "Cl", "count": 4, "distances_Å": {"W–Cl": 2.29}, "bond_order": 0.92, "relaxed_force_constant_N_per_m": 158, "ligand's_intrinsic_charge_e": -0.24}, {"ligand": "Cl", "count": 1, "distances_Å": {"W–Cl": 2.249}, "bond_order": 1.06, "relaxed_force_constant_N_per_m": 248, "ligand's_intrinsic_charge_e": -0.17}], "angles_degrees": {"Cl–W–Cl": [83, 85, 89, 90, 123, 124, 145, 146], "Cl–W–H": [71, 73, 132, 133]}, "centre's_charge_e": {"intrinsic": 1.23, "Bader": 2.37}, "dipole_moment_D": 0.79, "highest_filled_level_eV": -8.56, "orbital_gap_eV": 3.87, "zero_point_energy_kJ_per_mol": 40.6, "entropy_at_298_K_J_per_mol_K": 416, "strongest_harmonic_infrared_bands_[cm⁻¹,km/mol]": [[159, 18], [357, 88], [384, 114], [392, 106], [793, 10]], "atoms_Å": "W 0.000 0.000 0.000; H -1.458 0.741 0.256; Cl -1.487 -0.976 -1.441; Cl 0.323 2.220 0.162; Cl 1.812 -0.376 1.345; Cl 1.385 -0.077 -1.818; Cl -1.087 -1.224 1.603"}}, {"species": "SiH3Cl", "name": "chlorosilane", "formula": "H3ClSi", "spin": "singlet", "starts_relaxed": {"by the learned potential": 16, "by DFT, until clearly higher": 3}, "in_PBE0-D3(BJ)": {"bonds_to_the_centre": [{"ligand": "H", "count": 3, "distances_Å": {"Si–H": 1.48}, "bond_order": 0.94, "relaxed_force_constant_N_per_m": 290, "ligand's_intrinsic_charge_e": -0.12}, {"ligand": "Cl", "count": 1, "distances_Å": {"Si–Cl": 2.055}, "bond_order": 0.91, "relaxed_force_constant_N_per_m": 284, "ligand's_intrinsic_charge_e": -0.34}], "angles_degrees": {"Cl–Si–H": [108], "H–Si–H": [110]}, "centre's_charge_e": {"intrinsic": 0.7, "Bader": 2.76}, "dipole_moment_D": 1.29, "highest_filled_level_eV": -9.04, "orbital_gap_eV": 8.58, "zero_point_energy_kJ_per_mol": 68.4, "entropy_at_298_K_J_per_mol_K": 251, "strongest_harmonic_infrared_bands_[cm⁻¹,km/mol]": [[548, 68], [654, 44], [940, 341], [2242, 52], [2255, 182]], "atoms_Å": "Si 0.000 0.000 0.000; H 1.077 -0.801 -0.624; H 0.398 1.422 0.091; H -0.330 -0.532 1.341; Cl -1.676 -0.131 -1.182"}}], "run_times": ["search over shapes, conformers and spins, with the learned potential OrbMol-v2, 4 runs (5 to 7 atoms): 10 to 26 s each on 4 vCPUs (AMD EPYC).", "PBE0-D3(BJ) relaxations and vibrations, in the DFT code, 2 runs (7 atoms): 373 to 436 s each on 8 vCPUs (AMD EPYC).", "single points in four functionals, with PBE0's charges and bond orders, in the DFT code, 4 runs (7 to 12 atoms): 51 to 204 s each on 8 vCPUs (AMD EPYC).", "PBE0-D3(BJ) relaxations and vibrations, in the DFT code, 2 runs (5 atoms): 10 to 22 s each on 4 vCPUs (AMD EPYC).", "single points in four functionals, with PBE0's charges and bond orders, in the DFT code, 3 runs (5 atoms): 12 s each on 4 vCPUs (AMD EPYC).", "PBE0 single points without and with spin–orbit coupling, in the DFT code, 6 runs (5 to 7 atoms): 2 to 19 s each on 4 vCPUs (AMD EPYC).", "CCSD(T) in a triple-zeta basis, and MP2 in a quadruple-zeta one, in the DFT code, 3 runs (7 atoms): 63 to 130 s each on 16 vCPUs (AMD EPYC).", "CCSD(T) in a triple-zeta basis, and MP2 in a quadruple-zeta one, in the DFT code, 3 runs (5 atoms): 5 to 6 s each on 4 vCPUs (AMD EPYC).", "search for the saddle point, with the learned potential OrbMol-v2 (12 atoms): 125 s on 4 vCPUs (AMD EPYC).", "PBE0-D3(BJ) saddle search and vibrations, in the DFT code (12 atoms): 714 s on 8 vCPUs (AMD EPYC).", "ωB97M-V saddle search, relaxations and vibrations, in the DFT code (12 atoms): 1,184 s on 16 vCPUs (AMD EPYC).", "PBE0 single points without and with spin–orbit coupling, in the DFT code (12 atoms): 31 s on 8 vCPUs (AMD EPYC).", "CCSD(T) in a triple-zeta basis, and MP2 in a quadruple-zeta one, in the DFT code (12 atoms): 217 s on 32 vCPUs (AMD EPYC)."]}